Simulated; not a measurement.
{"formula": "Ca2AgAl", "space_group": "P2_1/m", "property": "orbital make-up of the electronic states", "method": {"name": "r²SCAN, with Löwdin's projections of the states", "program": "our DFT code", "known_error": "In our tests on 61 crystals, our DFT code and VASP agreed within 0.05 eV on a centre and 1 point on a share nine times in ten, but another choice of orbitals often changes a share by 10 to 60% of itself, and typically moves a centre by 0.1 eV, or by 0.3 for an early metal's d and 0.7 for a metal's p."}, "notes": ["Our DFT code projects the states on free atoms' orbitals, made orthogonal by Löwdin's method, and our own script averages over energy, so counts and shares are approximate.", "A shell's centre is the mean energy of the middle 80% of its filled states, over all its element's atoms, and its marks are the means around their 10% and 90% points. Its count includes its share of the bonds, so a formally empty shell has one too.", "Energies are from the Fermi level, and states are counted down to −12 eV, or −17 for Al 3p. A shell may have gaps between its marks, so its centre is a mean and needn't be a level. Weight in a distant band can pull a mark far out, and the centre too.", "Densities of states are of both spins, and are converged to about 5%, except beside narrow peaks and in dips. Those at the Fermi level are averaged over about 0.1 eV, so beside a steep edge they take in its tail.", "The rest of the states lies in shells that aren't named, such as most elements' outer s, or in no orbital, as between the atoms. Most metals' empty p shells aren't projected on, so their neighbours' counts and shares take in part of that weight.", "The empty d shell of Ca is projected on for the shares, and not for the counts.", "The d shell of Ca is wide enough to take in part of the neighbours' states, so its weight at the Fermi level can be too high."], "structure": {"cell": {"a": 6.013, "b": 4.425, "c": 8.8, "beta": 107.61}, "sites": [["Ca", "2e", 0.2125, 0.25, 0.4257], ["Ca", "2e", 0.7185, 0.25, 0.9308], ["Ag", "2e", 0.1608, 0.25, 0.7812], ["Al", "2e", 0.651, 0.25, 0.2828]], "relaxed_in": "r²SCAN", "starting_structure": "a calculated one from the Alexandria database"}, "values": {"filled_shells": {"Ag 4d": {"electrons_per_atom": 9.8, "centre_eV": -5.24, "lower_mark_eV": -5.7, "upper_mark_eV": -4.9}, "Al 3p": {"electrons_per_atom": 3.2, "centre_eV": -1.41, "lower_mark_eV": -4.1, "upper_mark_eV": -0.2}}, "states_at_the_fermi_level_per_eV_per_atom": 0.62, "mean_states_per_eV_per_atom_in_ranges_from_the_fermi_level": {"−1.5 to 0 eV": 0.53, "−0.3 to 0 eV": 0.66, "0 to 0.3 eV": 0.65, "0 to 1.5 eV": 0.76}, "shares_at_the_fermi_level_percent": {"Al 3p": 39, "Ca 3d": 37, "Ag 4d": 2, "the rest": 22}, "states_at_the_fermi_level_per_eV_per_atom_of_its_element": {"Ca 3d": 0.46, "Ag 4d": 0.048, "Al 3p": 0.97}}, "ground_state": {"method": "r²SCAN", "program": "our DFT code", "energy_above_hull_meV_per_atom": 60, "magnetic_order": "none"}, "notes_on_the_results": {"notes": ["Within 1.5 eV of the Fermi level the density of states, per eV and atom and averaged over about 0.1 eV, is highest (0.91) at +1.30 eV. Within 1.5 eV of the Fermi level it is lowest (0.29) at −1.20 eV."]}, "run_times": {"this_property": ["Our DFT code, r²SCAN single point with density of states, 2 runs (8 atoms, 240 k-points, 1,440-point k-mesh for the density of states): 26 to 42 s each on 16 vCPUs (AMD EPYC).", "Of these, the runs added for the analysis of the shells (methods run: r²SCAN) used 6.9 vCPU-minutes.", "Of these, the runs added for the analysis of the Fermi level (methods run: r²SCAN) used 11 vCPU-minutes.", "A calculation may also rest on runs that weren't added for it."]}}